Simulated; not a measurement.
{"formula": "AuO", "space_group": "I4_1/a", "property": "orbital make-up of the electronic states", "method": {"name": "r²SCAN, with Löwdin's projections of the states", "program": "our DFT code", "known_error": "In our tests on 61 crystals, our DFT code and VASP agreed within 0.05 eV on a centre and 1 point on a share nine times in ten, but another choice of orbitals often changes a share by 10 to 60% of itself, and typically moves a centre by 0.1 eV, or by 0.3 for an early metal's d and 0.7 for a metal's p."}, "notes": ["Our DFT code projects the states on free atoms' orbitals, made orthogonal by Löwdin's method, and our own script averages over energy, so counts and shares are approximate.", "A shell's centre is the mean energy of the middle 80% of its filled states, over all its element's atoms, and its marks are the means around their 10% and 90% points. Its count includes its share of the bonds, so a formally empty shell has one too.", "What a shell has below the lowest energy that is counted, as in the 2s bands of N, O and F, is left out, so its count can be short.", "Energies are from the valence-band top, and states are counted down to −12 eV. A shell may have gaps between its marks, so its centre is a mean and needn't be a level. Weight in a distant band can pull a mark far out, and the centre too.", "The shares of the highest filled and the lowest empty state are means over any states that are degenerate with them. Those within 0.3 eV can differ, since a flatter band nearby can outweigh that state.", "The rest of the states lies in shells that aren't named, such as most elements' outer s, or in no orbital, as between the atoms. Most metals' empty p shells aren't projected on, so their neighbours' counts and shares take in part of that weight.", "These states are calculated without spin–orbit coupling, which would split Au 5d."], "caution": "The crystal's structure or ground state is in some doubt; see the notes after the results.", "values": {"filled_shells": {"Au 5d": {"electrons_per_atom": 9.2, "centre_eV": -3.41, "lower_mark_eV": -6.9, "upper_mark_eV": -1.3}, "O 2p": {"electrons_per_atom": 4.9, "centre_eV": -4.63, "lower_mark_eV": -7.8, "upper_mark_eV": -1.2}}, "shares_within_0.3_eV_of_the_valence_band_top_percent": {"Au 5d": 50, "O 2p": 31, "the rest": 19}, "shares_within_0.3_eV_of_the_conduction_band_bottom_percent": {"Au 5d": 45, "O 2p": 40, "the rest": 15}, "shares_of_the_highest_filled_state_percent": {"Au 5d": 47, "O 2p": 36, "the rest": 17}, "shares_of_the_lowest_empty_state_percent": {"Au 5d": 47, "O 2p": 42, "the rest": 11}}, "structure": {"origin_choice": 2, "cell": {"a": 6.821, "c": 9.818}, "sites": [["Au", "8c", 0, 0, 0], ["Au", "8d", 0, 0, 0.5], ["O", "16f", 0.1115, 0.0032, 0.1907]], "relaxed_in": "r²SCAN", "starting_structure": "a guess, made by putting other elements into another crystal's structure, and relaxing or resizing it with learned potentials"}, "ground_state": {"method": "r²SCAN", "program": "our DFT code", "energy_above_hull_meV_per_atom": 39, "magnetic_order": "none"}, "notes_on_the_results": {"notes": ["The remaining notes are on the crystal's structure and ground state.", "Another structure of this formula, one from OQMD in space group C2/c, lies 35 meV per atom below the crystal.", "In our tests on compounds of Rh, Ir, Pd, Pt or Au with oxygen or a halogen, so narrow a gap in r²SCAN was typically 45 to 65% narrower than HSE06's, which may itself be too wide."]}, "run_times": {"this_property": ["Our DFT code, r²SCAN single point with density of states (16 atoms, 6×6×6 k-mesh, 12×12×12 k-mesh for the density of states): 63 s on 16 vCPUs (Intel Xeon)."]}}